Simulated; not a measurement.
{"formula": "ZnGa4Sn", "space_group": "C2/m", "property": "Bader charges", "method": {"name": "r²SCAN, with Bader's analysis of the density", "program": "our DFT code", "known_error": "In our tests on over 100 crystals, our DFT code's and VASP's mean charges of an element differed by 0.01 e in the median, and by about 0.3 e at most, in perchlorates, where our DFT code's match a calculation with all the electrons."}, "notes": ["Sites are numbered by element in the order of the structure's list, and are given only where an element's atoms differ by 0.05 e or more.", "A Bader charge is not an oxidation state: in a salt it's usually smaller, and in an alloy it also counts how the atoms share the space.", "Our own script averages the atoms' charges, and gives any maximum of the density on a bond between two like atoms of a non-metal or metalloid to those atoms.", "Electrons between the atoms, as in an electride, count as an atom's unless the density has a maximum there.", "The values leave out spin–orbit coupling.", "The remaining notes are on the crystal's structure and ground state.", "r²SCAN puts grey tin, the reference for Sn, about 0.1 eV per atom too far below white tin, the metal (against the real difference in Mehl et al., arXiv:2010.07168). So a metal's formation energy can be about 0.1 eV too high for each Sn atom, as our fit to measured intermetallics also finds, with a wide scatter. That changes its energy above the hull only where elemental Sn is a competing phase."], "structure": {"cell": {"a": 14.446, "b": 5.83, "c": 6.119, "beta": 111.55}, "sites": [["Zn", "4i", 0.0515, 0, 0.7334], ["Ga", "4g", 0, 0.2815, 0], ["Ga", "4i", 0.1814, 0, 0.1998], ["Ga", "8j", 0.1138, 0.28, 0.4757], ["Sn", "4i", 0.2662, 0, 0.8401]], "relaxed_in": "r²SCAN", "starting_structure": "a calculated one from the Alexandria database"}, "values": {"mean_charges_e": {"Zn": -0.06, "Ga": -0.02, "Sn": 0.12}, "charges_of_unlike_sites_e": {"Ga1": -0.01, "Ga2": -0.08, "Ga3": 0.01}, "mean_basin_volumes_Å3": {"Zn": 16.0, "Ga": 19.4, "Sn": 26.1}}, "ground_state": {"method": "r²SCAN", "program": "our DFT code", "energy_above_hull_meV_per_atom": 147, "magnetic_order": "none"}, "run_times": {"this_property": ["Our DFT code, r²SCAN single point with Bader charges (12 atoms, 384 k-points): 18 s on 16 vCPUs (AMD EPYC)."]}}